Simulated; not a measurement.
{"formula": "Ba5Zn3", "space_group": "P4/mmm", "property": "orbital make-up of the electronic states", "method": {"name": "r²SCAN+rVV10, with Löwdin's projections of the states", "program": "our DFT code", "known_error": "In our tests on 61 crystals, our DFT code and VASP agreed within 0.05 eV on a centre and 1 point on a share nine times in ten, but another choice of orbitals often changes a share by 10 to 60% of itself, and typically moves a centre by 0.1 eV, or by 0.3 for an early metal's d and 0.7 for a metal's p."}, "notes": ["Our DFT code projects the states on free atoms' orbitals, made orthogonal by Löwdin's method, and our own script averages over energy, so counts and shares are approximate.", "A shell's centre is the mean energy of the middle 80% of its filled states, over all its element's atoms, and its marks are the means around their 10% and 90% points. Its count includes its share of the bonds, so a formally empty shell has one too.", "In our tests against measurement (in arXiv:1505.05245 and arXiv:2007.11150), r²SCAN put the d states of Zn and Cd 1.6 to 3.2 eV too high.", "Energies are from the Fermi level, and states are counted down to −17 eV. A shell may have gaps between its marks, so its centre is a mean and needn't be a level. Weight in a distant band can pull a mark far out, and the centre too.", "Densities of states are of both spins, and are converged to about 5%, except beside narrow peaks and in dips. Those at the Fermi level are averaged over about 0.1 eV, so beside a steep edge they take in its tail.", "The rest of the states lies in shells that aren't named, such as most elements' outer s, or in no orbital, as between the atoms. Most metals' empty p shells aren't projected on, so their neighbours' counts and shares take in part of that weight.", "The empty d shell of Ba is projected on for the shares, and not for the counts.", "The d shell of Ba is wide enough to take in part of the neighbours' states, so its weight at the Fermi level can be too high.", "These states are calculated without spin–orbit coupling, which would split Ba 5p."], "caution": "The crystal's structure or ground state is in some doubt; see the notes after the results.", "structure": {"cell": {"a": 4.096, "c": 19.088}, "sites": [["Ba", "1a", 0, 0, 0], ["Ba", "2g", 0, 0, 0.2053], ["Ba", "2h", 0.5, 0.5, 0.4008], ["Zn", "1b", 0, 0, 0.5], ["Zn", "2h", 0.5, 0.5, 0.1082]], "relaxed_in": "r²SCAN+rVV10", "starting_structure": "a calculated one from the Alexandria database"}, "values": {"filled_shells": {"Ba 5p": {"electrons_per_atom": 6.0, "centre_eV": -14.26, "lower_mark_eV": -14.6, "upper_mark_eV": -13.9}, "Zn 3d": {"electrons_per_atom": 10.0, "centre_eV": -7.14, "lower_mark_eV": -7.2, "upper_mark_eV": -7.1}}, "states_at_the_fermi_level_per_eV_per_atom": 1.03, "mean_states_per_eV_per_atom_in_ranges_from_the_fermi_level": {"−1.5 to 0 eV": 0.81, "−0.3 to 0 eV": 1.05, "0 to 0.3 eV": 0.83, "0 to 1.5 eV": 1.05}, "shares_at_the_fermi_level_percent": {"Ba 5d": 70, "the rest": 30}, "states_at_the_fermi_level_per_eV_per_atom_of_its_element": {"Ba 5d": 1.16, "Zn 3d": 0.008}}, "ground_state": {"method": "r²SCAN+rVV10", "program": "our DFT code", "energy_above_hull_meV_per_atom": 11, "magnetic_order": "none"}, "notes_on_the_results": {"notes": ["Within 1.5 eV of the Fermi level the density of states, per eV and atom and averaged over about 0.1 eV, is highest (1.70) at +1.40 eV. Within 1.5 eV of the Fermi level it is lowest (0.18) at the lower end of that range.", "The remaining notes are on the crystal's structure and ground state.", "Learned potentials relaxed some other structures of this formula and put them higher, and DFT didn't calculate them, so one may still be lower."]}, "run_times": {"this_property": ["Our DFT code, r²SCAN+rVV10 single point with density of states, 2 runs (8 atoms, 243 k-points, 1,024-point k-mesh for the density of states): 21 s each on 16 vCPUs (AMD EPYC).", "Of these, the runs added for the analysis of the shells (methods run: r²SCAN+rVV10) used 5.6 vCPU-minutes.", "Of these, the runs added for the analysis of the Fermi level (methods run: r²SCAN+rVV10) used 5.6 vCPU-minutes.", "A calculation may also rest on runs that weren't added for it."]}}